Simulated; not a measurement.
{"formula": "TaV2Ru", "space_group": "F-43m", "property": "optical response and colour of a metal", "method": {"name": "r²SCAN", "program": "dft", "known_error": "In our tests on 21 metals, its reflectance near 633 nm missed the measured one by 4 percentage points in the median, but by 19 to 28 in copper, TiN and AuAl₂, and in an earlier test by 38 in VN."}, "notes": ["The spectrum is that of independent particles, without local fields or spin–orbit coupling. The free electrons' damping isn't calculated, but taken as 0.1 eV. The transitions between bands are smeared by 0.1 eV, and their lifetimes, which would smooth peaks and dips, are left out.", "A reflectance is a flat surface's at normal incidence, and the colour is that of its mirror reflection in daylight. They and ε are means over polarisations. The film is free-standing and has that mean ε, and the sunlight is AM1.5G. The sphere is far smaller than the wavelength, and a value for a range is a mean over photon energy.", "These are the figures of the magnetic order that is given, and can change much with that order. The plasma energy and colour can be far off if the moments are false.", "The lowest plasmon is taken as the first energy at which ε₁ rises through zero with an ε₂ under 2, or under 5 if that zero is sharp. The strongest peak of energy loss can lie far higher. Over 8 eV ε₁ often grazes zero, so the plasmon can be many eV wide, and another zero could have counted. Its energy hasn't been tested against measurement.", "The remaining notes are on the crystal's structure and ground state.", "r²SCAN can give a metal moments that are too large, or that the real one lacks, and can choose the wrong order."], "values": {"unscreened_plasma_energy_of_free_electrons_eV": 4.95, "lowest_plasmon_eV": 10.79, "interband_onset_eV": null, "reflectance_percent": {"450 nm": 58, "550 nm": 61, "633 nm": 67, "650 nm": 67}, "permittivity_at_633_nm": {"ε1": -7.9, "ε2": 36}, "interband_ε2": {"0.5 eV": 69, "0.75 eV": 53, "1 eV": 46, "1.25 eV": 37, "1.5 eV": 41, "2 eV": 34, "3 eV": 22, "5 eV": 16}, "plasmonic_quality_−ε1/ε2_at_633_nm": 0.22, "colour_CIELAB": {"L*": 83, "a*": 4, "b*": 3, "C*": 5}, "sunlight_absorbed_by_an_opaque_piece_percent": 36, "daylight_through_a_10_nm_film_percent": 15, "absorption_of_a_small_sphere_in_water_um2_per_um3": {"400 to 700 nm": 10, "700 to 1350 nm": 3.3}, "mean_interband_ε2_from_800_to_2500_nm": 48}, "structure": {"cell": {"a": 6.152}, "sites": [["Ta", "4a", 0, 0, 0], ["V", "4b", 0.5, 0.5, 0.5], ["V", "4c", 0.25, 0.25, 0.25], ["Ru", "4d", 0.75, 0.75, 0.75]], "relaxed_in": "r²SCAN", "starting_structure": "a calculated one from the Open Quantum Materials Database"}, "ground_state": {"method": "r²SCAN", "program": "dft", "energy_above_hull_meV_per_atom": 64, "magnetic_order": "ferrimagnetic"}, "notes_on_the_results": {"notes": ["The mean ε₁ first rises through zero at 1.16 eV, but with an ε₂ of 41 that is too damped to count as a plasmon. The lowest zero that is sharp, or has little loss, is the plasmon at 10.79 eV.", "The mean ε₂ of the transitions between bands is already over 1 at 0.3 eV, the lowest energy that is looked at, so no onset is given. A clear window, in which it stays under 1 just above the plasmon, is looked for only where the plasmon lies under 5 eV.", "The absorption of a small sphere of it in water has no strong, clear peak between 0.5 and 5 eV, but rises to 32 μm² per μm³ by 5 eV. The sphere's plasmon needs ε₁ near −3.5 and a small ε₂."]}, "run_times": {"this_property": ["r²SCAN single point with independent-particle optics (4 atoms, 15×15×15 k-mesh, 67 bands, k·p interpolation between the k-points, spin-polarised): 60 s on 4 vCPUs (AMD EPYC)."]}}